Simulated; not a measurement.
{"formula": "C6H8Br2HgN2", "space_group": "P-1", "property": "orbital make-up of the electronic states", "method": {"name": "r²SCAN+rVV10, with Löwdin's projections of the states", "program": "our DFT code", "known_error": "In our tests on 61 crystals, our DFT code and VASP agreed within 0.05 eV on a centre and 1 point on a share nine times in ten, but another choice of orbitals often changes a share by 10 to 60% of itself, and typically moves a centre by 0.1 eV, or by 0.3 for an early metal's d and 0.7 for a metal's p."}, "notes": ["Our DFT code projects the states on free atoms' orbitals, made orthogonal by Löwdin's method, and our own script averages over energy, so counts and shares are approximate.", "A shell's centre is the mean energy of the middle 80% of its filled states, over all its element's atoms, and its marks are the means around their 10% and 90% points. Its count includes its share of the bonds, so a formally empty shell has one too.", "What a shell has below the lowest energy that is counted, as in the 2s bands of N, O and F, is left out, so its count can be short.", "Energies are from the valence-band top, and states are counted down to −12 eV, or −17 for Hg 5d. A shell may have gaps between its marks, so its centre is a mean and needn't be a level. Weight in a distant band can pull a mark far out, and the centre too.", "The shares of the highest filled and the lowest empty state are means over any states that are degenerate with them. Those within 0.3 eV can differ, since a flatter band nearby can outweigh that state.", "The rest of the states lies in shells that aren't named, such as most elements' outer s, or in no orbital, as between the atoms. At the lowest empty state it is so large that the named shells are a poor description. Most metals' empty p shells aren't projected on, so their neighbours' counts and shares take in part of that weight.", "These states are calculated without spin–orbit coupling, which would split Br 4p and Hg 5d.", "The remaining notes are on the crystal's structure and ground state.", "The gap in r²SCAN+rVV10 is typically 20 to 30% too narrow, by our tests."], "structure": {"cell": {"a": 3.972, "b": 10.283, "c": 12.102, "alpha": 105.68, "beta": 94.95, "gamma": 98.64}, "sites": [["N", "2i", 0.1575, 0.3613, 0.0723], ["N", "2i", 0.2257, 0.2475, 0.2533], ["H", "2i", 0.0879, 0.8428, 0.1211], ["H", "2i", 0.1217, 0.9212, 0.8483], ["H", "2i", 0.2632, 0.3889, 0.7432], ["H", "2i", 0.3394, 0.9449, 0.0507], ["H", "2i", 0.3304, 0.4291, 0.8978], ["H", "2i", 0.4462, 0.7868, 0.0617], ["H", "2i", 0.3613, 0.6405, 0.1856], ["H", "2i", 0.4329, 0.5749, 0.6584], ["Hg", "2i", 0.2606, 0.1517, 0.423], ["C", "2i", 0.0135, 0.7642, 0.9365], ["C", "2i", 0.0189, 0.1793, 0.1556], ["C", "2i", 0.2345, 0.8398, 0.0483], ["C", "2i", 0.3623, 0.4306, 0.1706], ["C", "2i", 0.3982, 0.3717, 0.2616], ["C", "2i", 0.4535, 0.429, 0.8203], ["Br", "2i", 0.2342, 0.0486, 0.6632], ["Br", "2i", 0.2232, 0.6702, 0.4666]], "relaxed_in": "r²SCAN+rVV10", "starting_structure": "a measured one from the Crystallography Open Database"}, "values": {"filled_shells": {"N 2p": {"electrons_per_atom": 3.5, "centre_eV": -3.79, "lower_mark_eV": -8.8, "upper_mark_eV": -0.5}, "H 1s": {"electrons_per_atom": 0.7, "centre_eV": -4.97, "lower_mark_eV": -9.1, "upper_mark_eV": -2.8}, "Hg 5d": {"electrons_per_atom": 9.9, "centre_eV": -5.53, "lower_mark_eV": -6.1, "upper_mark_eV": -4.1}, "C 2p": {"electrons_per_atom": 2.8, "centre_eV": -4.87, "lower_mark_eV": -9.0, "upper_mark_eV": -1.3}, "Br 4p": {"electrons_per_atom": 5.5, "centre_eV": -1.48, "lower_mark_eV": -3.9, "upper_mark_eV": -0.4}}, "shares_within_0.3_eV_of_the_valence_band_top_percent": {"Br 4p": 38, "N 2p": 30, "C 2p": 14, "Hg 5d": 6, "H 1s": 3, "the rest": 9}, "shares_within_0.3_eV_of_the_conduction_band_bottom_percent": {"N 2p": 36, "C 2p": 25, "Br 4p": 12, "H 1s": 3, "Hg 5d": 1, "the rest": 24}, "shares_of_the_highest_filled_state_percent": {"Br 4p": 65, "N 2p": 14, "Hg 5d": 8, "C 2p": 6, "H 1s": 1, "the rest": 5}, "shares_of_the_lowest_empty_state_percent": {"Br 4p": 32, "H 1s": 3, "Hg 5d": 2, "C 2p": 2, "N 2p": 2, "the rest": 60}}, "ground_state": {"method": "r²SCAN+rVV10", "program": "our DFT code", "energy_above_hull_meV_per_atom": 235, "magnetic_order": "none"}, "run_times": {"this_property": ["Our DFT code, r²SCAN+rVV10 single point with density of states (38 atoms, 63 k-points, 420-point k-mesh for the density of states): 75 s on 16 vCPUs (AMD EPYC)."]}}